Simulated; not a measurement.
{"formula": "Ag2(O2)F3", "space_group": "P-1", "property": "orbital make-up of the electronic states", "method": {"name": "r²SCAN, with Löwdin's projections of the states", "program": "our DFT code", "known_error": "In our tests on 61 crystals, our DFT code and VASP agreed within 0.05 eV on a centre and 1 point on a share nine times in ten, but another choice of orbitals often changes a share by 10 to 60% of itself, and typically moves a centre by 0.1 eV, or by 0.3 for an early metal's d and 0.7 for a metal's p."}, "notes": ["Our DFT code projects the states on free atoms' orbitals, made orthogonal by Löwdin's method, and our own script averages over energy, so counts and shares are approximate.", "A shell's centre is the mean energy of the middle 80% of its filled states, over all its element's atoms, and its marks are the means around their 10% and 90% points. Its count includes its share of the bonds, so a formally empty shell has one too.", "What a shell has below the lowest energy that is counted, as in the 2s bands of N, O and F, is left out, so its count can be short.", "Energies are from the Fermi level, and states are counted down to −12 eV. A shell may have gaps between its marks, so its centre is a mean and needn't be a level. Weight in a distant band can pull a mark far out, and the centre too.", "Densities of states are of both spins, and are converged to about 5%, except beside narrow peaks and in dips. Those at the Fermi level are averaged over about 0.1 eV, so beside a steep edge they take in its tail.", "The rest of the states lies in shells that aren't named, such as most elements' outer s, or in no orbital, as between the atoms. Most metals' empty p shells aren't projected on, so their neighbours' counts and shares take in part of that weight.", "The remaining notes are on the crystal's structure and ground state.", "r²SCAN can give a metal moments that are too large, or that the real one lacks, and can choose the wrong order."], "caution": "The crystal's structure or ground state is in some doubt; see the notes after the results.", "structure": {"cell": {"a": 3.689, "b": 5.72, "c": 4.777, "alpha": 76.64, "beta": 83.76, "gamma": 84.52}, "sites": [["Ag", "2i", 0.331, 0.2935, 0.8474], ["O", "2i", 0.4013, 0.9382, 0.4577], ["F", "1a", 0, 0, 0], ["F", "2i", 0.2387, 0.4649, 0.2423]], "relaxed_in": "r²SCAN", "starting_structure": "a calculated one from the Alexandria database"}, "values": {"filled_shells": {"Ag 4d": {"electrons_per_atom": 9.5, "centre_eV": -2.34, "lower_mark_eV": -4.6, "upper_mark_eV": -1.0}, "O 2p": {"electrons_per_atom": 3.8, "centre_eV": -6.26, "lower_mark_eV": -8.7, "upper_mark_eV": -1.4}, "F 2p": {"electrons_per_atom": 5.7, "centre_eV": -3.52, "lower_mark_eV": -5.2, "upper_mark_eV": -1.2}}, "states_at_the_fermi_level_per_eV_per_atom": 0.071, "mean_states_per_eV_per_atom_in_ranges_from_the_fermi_level": {"−1.5 to 0 eV": 0.77, "−0.3 to 0 eV": 0.21, "0 to 0.3 eV": 0.17, "0 to 1.5 eV": 0.26}, "shares_at_the_fermi_level_percent": {"Ag 4d": 55, "F 2p": 28, "O 2p": 14, "the rest": 3}, "states_at_the_fermi_level_per_eV_per_atom_of_its_element": {"Ag 4d": 0.14, "O 2p": 0.036, "F 2p": 0.045}}, "ground_state": {"method": "r²SCAN", "program": "our DFT code", "energy_above_hull_meV_per_atom": 77, "magnetic_order": "antiferromagnetic", "kind_of_order_is_decided_in_this_method": false}, "notes_on_the_results": {"notes": ["Within 1.5 eV of the Fermi level the density of states, per eV and atom and averaged over about 0.1 eV, is highest (1.50) at −1.45 eV. It stays above half of that from −2.53 to −0.88 eV, which reaches beyond those 1.5 eV. Within 1.5 eV of the Fermi level it is lowest (0.011) at +0.75 eV.", "The remaining notes are on the crystal's structure and ground state.", "The magnetic order is undecided, since the lowest states are too close to rank with confidence.", "The crystal's O₂ or O₃ groups have unpaired electrons, which r²SCAN spreads into a band. The superoxides of K, Rb and Cs are really insulators (Kováčik et al., 2012, arXiv:1206.1423), and this crystal may well be one too."]}, "run_times": {"this_property": ["Our DFT code, r²SCAN single point with density of states (14 atoms, 336 k-points, 2,016-point k-mesh for the density of states, spin-polarised): 3.7 min on 16 vCPUs (AMD EPYC)."]}}